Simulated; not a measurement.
{"formula": "Rb2PuAs2O6", "space_group": "C2/m", "property": "effective masses", "method": {"name": "r²SCAN without spin–orbit coupling or phonons, as the bare bands' conductivity masses, averaged over each edge's carriers at 300 K", "program": "The DFT code and BoltzTraP2 26.3.1"}, "notes": ["A carrier's mass is the harmonic mean over directions.", "The distance to the next band is the least at one k-point, among the states within 0.1 eV of the edge.", "A density-of-states mass is that of one band with both spins which would hold as many carriers.", "The moments are held in their order, which a real crystal may have lost at 300 K. Another order, even of nearly the same energy, can halve or double a heavy mass.", "Values are capped at 50 mₑ. A heavier mass is only rough, and the interpolation's noise can make it far too light.", "In reality an actinide's 5f bands are much changed by spin–orbit coupling and by correlation, which are left out, so the figures for any edge that is made of them are only a rough guide.", "Coordinates of k are in the reciprocal axes of the conventional cell.", "The remaining notes are on the crystal's structure and ground state.", "A partly filled 5f shell has several states in r²SCAN, and a calculation can end in one that is up to 0.1 eV per atom above the lowest, with another gap and another ranking of the magnetic orders.", "r²SCAN puts the filled 5f levels of plutonium too high and the empty ones too low, so the real gap may be much wider than r²SCAN's, as it was by 1.5 to 2 eV in our tests of three dioxides.", "With spin–orbit coupling a gap in r²SCAN is usually too narrow, so it needn't be nearer the real one than the gap without.", "r²SCAN can choose the wrong magnetic order, or give one to a crystal that really has none."], "caution": "Some of these results are doubtful; see the notes after them.", "structure": {"cell": {"a": 10.332, "b": 6.002, "c": 7.339, "beta": 90.03}, "sites": [["Rb", "4i", 0.3329, 0, 0.794], ["Pu", "2a", 0, 0, 0], ["As", "4i", 0.3346, 0, 0.2741], ["O", "4i", 0.1829, 0, 0.1611], ["O", "8j", 0.0894, 0.2725, 0.8337]], "relaxed_in": "r²SCAN", "starting_structure": "a calculated one from the Alexandria database"}, "values": {"electron_mass_mₑ": 7.1, "electron_masses_by_direction_mₑ": {"at 3° from the normal to the bc plane": 3.5, "along b": 8.3, "at 3° from c": "over 50"}, "electron_density_of_states_mass_mₑ": 5.1, "effective_density_of_conduction_states_at_300_K_per_cm3": 2.9e+20, "conduction_bottom_at": "zone-boundary point k = (1, 0, −0.5)", "distance_to_the_next_conduction_band_of_its_spin_eV": 0.14, "distance_to_the_conduction_bottom_of_the_other_spin_eV": 1.08, "hole_mass_mₑ": 3.1, "hole_masses_by_direction_mₑ": {"along b": 1.7, "at 7° from the normal to the bc plane": 3.0, "at 7° from c": 19}, "hole_density_of_states_mass_mₑ": 6.0, "effective_density_of_valence_states_at_300_K_per_cm3": 3.7e+20, "valence_top_at": "zone-boundary point k = (0.5, 0.5, −0.5)", "distance_to_the_next_valence_band_of_its_spin_eV": 0.0, "distance_to_the_valence_top_of_the_other_spin_eV": 0.55}, "ground_state": {"method": "r²SCAN", "program": "dft", "energy_above_hull_meV_per_atom": 54, "magnetic_order": "ferromagnetic", "kind_of_order_is_decided_in_this_method": false}, "notes_on_the_results": {"notes": ["Electrons, whose edge lies at the zone-boundary point k = (1, 0, −0.5): 3.46 mₑ at 3° from the normal to the bc plane, 8.29 along b and 91 at 3° from c, with a harmonic mean of 7.13. Their density-of-states mass, that of one band with both spins which would hold as many carriers as all their valleys do, is 5.09 mₑ. At the edge's own wavevector, the next band of its spin lies 0.21 eV higher. Among the states within 0.1 eV of the edge, that vertical distance falls to about 0.14 eV. The other spin's edge lies about 1.08 eV higher.", "The gap of these bands, 1.18 eV, is well under HSE06's, 2.72, so their edges may be other states than the real ones, or have other shapes.", "The remaining notes are on the crystal's structure and ground state.", "The crystal's structure is within 0.1 Å of space group P-3m1.", "The ground state's moments on plutonium are the spins alone, without the orbital moments that spin–orbit coupling brings. The real moments on plutonium, and their order, may be quite different, or they may vanish.", "The magnetic order is undecided, since the lowest states are too close to rank with confidence.", "The gap depends on the order: in r²SCAN and on the same k-points, another state, with opposed spins and no net moment, has a gap that is 0.06 eV wider."], "on_the_method": {"known_error": "We have no test on magnets or on bands as narrow as its electrons' and holes', whose masses depend strongly on the functional, and whose real carriers often hop as small polarons."}}, "run_times": {"this_property": ["r²SCAN single point with band energies, 5 runs (11 atoms, 216 k-points, spin-polarised): from 23 s (bands at 69 k-points) to 80 s (bands at 320 k-points) on 16 vCPUs, summing to 4.0 min.", "BoltzTraP2, band interpolation and Boltzmann transport (11 atoms, 5 bands, 581 irreducible k-points): 9 s on 4 vCPUs (AMD EPYC).", "Together these used 65 vCPU-minutes."]}}